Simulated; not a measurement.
{"formula": "ScMg3Zr3", "space_group": "P6_3/m", "property": "Bader charges", "method": {"name": "r²SCAN, with Bader's analysis of the density", "program": "our DFT code", "known_error": "In our tests on over 100 crystals, our DFT code's and VASP's mean charges of an element differed by 0.01 e in the median, and by about 0.3 e at most, in perchlorates, where our DFT code's match a calculation with all the electrons."}, "notes": ["A Bader charge is not an oxidation state: in a salt it's usually smaller, and in an alloy it also counts how the atoms share the space.", "Our own script averages the atoms' charges, and gives any maximum of the density on a bond between two like atoms of a non-metal or metalloid to those atoms.", "Electrons between the atoms, as in an electride, count as an atom's unless the density has a maximum there."], "structure": {"cell": {"a": 8.56, "c": 5.033}, "sites": [["Sc", "2c", "1/3", "2/3", 0.25], ["Mg", "6h", 0.0483, 0.2382, 0.25], ["Zr", "6h", 0.475, 0.3739, 0.25]], "relaxed_in": "r²SCAN", "starting_structure": "a calculated one from the Alexandria database"}, "values": {"mean_charges_e": {"Sc": 1.1, "Mg": 1.02, "Zr": -1.39}, "mean_basin_volumes_Å3": {"Sc": 14.3, "Mg": 11.2, "Zr": 37.3}}, "ground_state": {"method": "r²SCAN", "program": "our DFT code", "energy_above_hull_meV_per_atom": 75, "magnetic_order": "none"}, "run_times": {"this_property": ["Our DFT code, r²SCAN single point with Bader charges (14 atoms, 360 k-points): 21 s on 16 vCPUs (AMD EPYC)."]}}